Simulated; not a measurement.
{"formula": "FeNi3Rh", "space_group": "Cmcm", "property": "orbital make-up of the electronic states", "method": {"name": "r²SCAN, with Löwdin's projections of the states", "program": "our DFT code", "known_error": "In our tests on 61 crystals, our DFT code and VASP agreed within 0.05 eV on a centre and 1 point on a share nine times in ten, but another choice of orbitals often changes a share by 10 to 60% of itself, and typically moves a centre by 0.1 eV, or by 0.3 for an early metal's d and 0.7 for a metal's p."}, "notes": ["Our DFT code projects the states on free atoms' orbitals, made orthogonal by Löwdin's method, and our own script averages over energy, so counts and shares are approximate.", "A shell's centre is the mean energy of the middle 80% of its filled states, over all its element's atoms, and its marks are the means around their 10% and 90% points. Its count includes its share of the bonds, so a formally empty shell has one too.", "Energies are from the Fermi level, and states are counted down to −12 eV. A shell may have gaps between its marks, so its centre is a mean and needn't be a level. Weight in a distant band can pull a mark far out, and the centre too.", "Densities of states are of both spins, and are converged to about 5%, except beside narrow peaks and in dips. Those at the Fermi level are averaged over about 0.1 eV, so beside a steep edge they take in its tail.", "The rest of the states lies in shells that aren't named, such as most elements' outer s, or in no orbital, as between the atoms. Most metals' empty p shells aren't projected on, so their neighbours' counts and shares take in part of that weight.", "The remaining notes are on the crystal's structure and ground state.", "r²SCAN puts the magnetic metals Cr, Fe and Co too low in energy beside many of their compounds, so one that has been made can seem unstable, most of all where that element is among its competing phases.", "r²SCAN can give a metal moments that are too large, or that the real one lacks, and can choose the wrong order."], "caution": "The crystal's structure or ground state is in some doubt; see the notes after the results.", "values": {"filled_shells": {"Fe 3d": {"electrons_per_atom": 6.5, "centre_eV": -3.39, "lower_mark_eV": -5.4, "upper_mark_eV": -1.0}, "Ni 3d": {"electrons_per_atom": 8.8, "centre_eV": -2.28, "lower_mark_eV": -4.2, "upper_mark_eV": -0.8}, "Rh 4d": {"electrons_per_atom": 8.4, "centre_eV": -3.07, "lower_mark_eV": -5.4, "upper_mark_eV": -0.7}}, "states_at_the_fermi_level_per_eV_per_atom": 0.91, "mean_states_per_eV_per_atom_in_ranges_from_the_fermi_level": {"−1.5 to 0 eV": 1.57, "−0.3 to 0 eV": 0.85, "0 to 0.3 eV": 1.01, "0 to 1.5 eV": 0.82}, "shares_at_the_fermi_level_percent": {"Ni 3d": 65, "Rh 4d": 13, "Fe 3d": 11, "the rest": 11}, "states_at_the_fermi_level_per_eV_per_atom_of_its_element": {"Fe 3d": 0.51, "Ni 3d": 0.98, "Rh 4d": 0.6}}, "structure": {"cell": {"a": 2.625, "b": 21.779, "c": 4.084}, "sites": [["Fe", "4c", 0, 0.13, 0.25], ["Ni", "4c", 0, 0.5338, 0.25], ["Ni", "4c", 0, 0.7352, 0.25], ["Ni", "4c", 0, 0.9389, 0.25], ["Rh", "4c", 0, 0.3357, 0.25]], "relaxed_in": "r²SCAN", "starting_structure": "a calculated one from the Alexandria database"}, "ground_state": {"method": "r²SCAN", "program": "our DFT code", "energy_above_hull_meV_per_atom": 95, "magnetic_order": "ferromagnetic"}, "notes_on_the_results": {"notes": ["Within 1.5 eV of the Fermi level the density of states, per eV and atom and averaged over about 0.1 eV, is highest (2.39) at −1.20 eV. Within 1.5 eV of the Fermi level it is lowest (0.65) at +1.00 eV.", "The remaining notes are on the crystal's structure and ground state.", "The ground state leaves out spin–orbit coupling, which is strong on Rh, and can change or remove the moments, and with them the order and any gap."]}, "run_times": {"this_property": ["Our DFT code, r²SCAN single point with density of states (10 atoms, 1,764 k-points, 10,000-point k-mesh for the density of states, spin-polarised): 5.7 min on 16 vCPUs (Intel Xeon)."]}}